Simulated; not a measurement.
{"subject": "A step of wet etching: the Si–N bond of Si(NHSiH₃)F₂–NHSiH₃, attacked in water by HO₂⁻, keeping its O–O bond, with 3 further water molecules", "context": "The cluster is a free molecule that stands for one site of silicon nitride, with no lattice to hold it. The etchant is met in the SC-1 clean. Clusters and etchants are crossed systematically, so this needn't be a workable etch, and one step's rate isn't a film's etch rate.", "cluster_smiles": "F[Si:1](F)(N[SiH3])[NH:2][SiH3]", "etchant_smiles": "[O-:3]O", "numbered_atoms": "1 is the centre, 2 leaves it, and 3 or an atom like it attacks. Protons on N, O, S and halogens are free to move, so the names are of the starting forms.", "total_charge": -1, "method": {"search": "A learned potential (OrbMol-v2), with a correction for the solvent that we fitted to DFT, searched at random for the complexes, intermediates and saddles, with protons passing directly or by way of the other molecules. It kept only paths on which the named etchant breaks the named bond, though a water may bind the centre too, and which leave the cluster's other bonds whole. So an attack by another of the molecules, on another bond or on a capping group may be faster. Most of that search ran on a quicker network that we taught to copy the potential, which then refined the lowest. All structures are closed shells, so no path by way of radicals, or of the solid's own electrons and holes, was searched.", "structures_and_vibrations": "B3LYP-D4 in PySCF, in a C-PCM continuum of water with SMD's radii (but at least 2 Å for metals), then converged the lowest candidates, followed each saddle downhill to both its ends by relaxations in short steps, and gave the vibrations, by differences of its forces. Its basis is def2-SVP on H to F, and def2-TZVP on heavier atoms without the main groups' f functions, with diffuse functions on N, chalcogens and halogens. Every structure, vibration and energy here is from DFT or beyond. ", "energies": "Final energies are single points by PySCF, in the def2-TZVPD basis with density fitting, in SMD's continuum of water at 25 °C, with SMD18's radii for Br and I and at least 2 Å for each metal. Elements past Kr have def2's scalar-relativistic core potentials, and there is no other relativity, no spin–orbit coupling and no counterpoise correction. The second continuum is C-PCM, with 1.2 times the van der Waals radii (1.32 Å for H, and at least 2.4 Å for metals) and no surface tensions. The values in a vacuum are on the same structures. There most ions with two or more negative charges don't bind their last electrons, which only the basis holds in. CCSD(T) is a composite estimate of its basis limit in a vacuum, with ωB97M-V's solvation energy added: Hartree–Fock in quadruple zeta, MP2's correlation extrapolated from triple and quadruple zeta (both by PySCF), and Psi4's DLPNO-CCSD(T) less its local MP2 in triple zeta, with its normal cut-offs, but for a tight one on pairs and looser ones on triples. The bases are jun-cc-pV(n+d)Z for H, B to F and Al to Cl, cc-pwCVnZ for the d block, and aug-cc-pwCVnZ less its highest diffuse shell for the heavier p block, with core potentials from Cu on. The d block's outer cores and the heavier p block's d shells are correlated, and other cores are frozen. On 14 small reactions of ours, the local approximation was 0.014 eV (0.6% of their mean size) from canonical CCSD(T) on average, and at most 0.04 eV (3%), and bound every complex a little too weakly.", "charges_and_bond_orders": "Charges, Wiberg's bond orders (both in intrinsic atomic orbitals) and frontier levels are ωB97M-V's in SMD. Atoms are numbered by their lines in that point's own structure, and angles are in degrees.", "free_energies": "A free energy adds to each method's energy the zero-point and thermal terms of a rigid rotor and harmonic oscillator, with Grimme's free-rotor entropy for soft modes, at 1 mol/L. Each state is the lowest arrangement that was found for it, with no symmetry number or entropy of conformers, so values are for one bond. Changes of conformer and of hydrogen bonds, the moves of protons away from an intermediate's centre or within the reactants' and products' complexes, and a metal's uptake of water are all taken to be fast.", "barriers_and_rates": "The barrier is the largest rise in free energy along the path, from the separate reactants, their complex, or any intermediate that is reached before that rise's top. B3LYP-D4, with estimated thermal terms, judges which minima off the path are so reached. But where such a minimum seemed deep enough to raise the barrier, and its way in lay within about 30 kJ/mol of that top, ωB97M-V at 25 °C settles it for all methods. Every method's barrier is along the path that is lowest by ωB97M-V, which needn't be its own lowest. Rates are Eyring's, with no tunnelling or recrossing. The continuum is that of pure water at 25 °C at every temperature, which is a rough stand-in for a hot or concentrated bath, and its own entropy is counted in the energy. Bringing molecules together costs a gas's entropy here, so a barrier from the separate reactants probably grows too fast with temperature, by roughly 15 kJ/mol in 100 K, and these rates give no reliable activation energy."}, "known_errors": "These calculations missed their check against measurements, in every method. On 31 measured rates of molecules in water, ωB97M-V's barriers are 13 kJ/mol (17%) off on average, which is over a hundredfold in rate. It orders 49 of 53 clearly different pairs of molecules' rates rightly, but its differences are about as far off as the measured ones are large. Against 19 etch rates of Si, Ge and their compounds, each taken as one site's barrier, it's 27 kJ/mol (30%) off, and orders only 16 of 21 clear pairs rightly, so it doesn't predict selectivities. Its 22 activation energies are 30 kJ/mol (51%) too low on average. No molecule tested an oxidation, fluoride's attack on Si, or any bond of Si or Ge but Si–O, and nothing tested HfO₂, ZrO₂, a low-k film or any III–V compound but AlN. For Si–N bonds, ωB97M-V's barriers are 38 kJ/mol (40%) too low on average against six etch rates of silicon nitride, and they wrongly make it faster than silica in dilute HF. In our own tests, three new searches in place of the one, with an earlier and less thorough way of following them up, moved 102 barriers by 4 kJ/mol (6%) on average, 13 of them by over 10, and by at most 26. Converging and vibrating the structures again in a triple-zeta basis on every atom moved 21 smaller cases' barriers by 1.2 kJ/mol (1.4%) on average, and by at most 4. The forces leave out the grid's response. Adding it, on a finer grid, moved 34 structures' free energies by 0.3 kJ/mol on average (0.4% of a typical barrier), and by at most 3.", "separate_reactants": {"about": "The zero of every level is the cluster alone at 1 mol/L, and the etchant together with its waters at 1 mol/L, each in the continuum. The etchant's waters are arranged as in a further search, for forms with fewer hydrogen bonds, whose softer vibrations lower the free energy. ", "cluster": {"centre": "Si2", "centre's_charge": 1.96, "centre's_neighbours": [{"atoms": "Si2–N6", "group": "NH(Si), which leaves", "length_ang": 1.686, "bond_order": 0.83, "charge": -1.21, "hydrogen_bonds_accepted": 0}, {"atoms": "Si2–F1", "group": "F", "length_ang": 1.614, "bond_order": 0.62, "charge": -0.58, "hydrogen_bonds_accepted": 0, "angle_from_the_leaving_atom": 106}, {"atoms": "Si2–F3", "group": "F", "length_ang": 1.614, "bond_order": 0.62, "charge": -0.58, "hydrogen_bonds_accepted": 0, "angle_from_the_leaving_atom": 114}, {"atoms": "Si2–N4", "group": "NH(Si)", "length_ang": 1.686, "bond_order": 0.83, "charge": -1.21, "hydrogen_bonds_accepted": 0, "angle_from_the_leaving_atom": 114}], "highest_filled_eV": -10.273, "lowest_empty_eV": 0.793}, "etchant_with_its_waters": {"molecules": "HO₂⁻ + 3 H₂O", "highest_filled_eV": -8.871, "imaginary_modes_counted_as_real_per_cm": ["54i"]}}, "mechanism": "associative: the centre takes a new group, and the bond breaks afterwards", "lowest_path_found": [{"point": "the reactants' complex", "molecules": "Si₃H₈N₂F₂ + HO₂⁻ + 3 H₂O", "free_energy_at_25_C_kJ_per_mol": {"ωB97M-V": 30.9, "PBE0-D3(BJ)": 26.8, "r²SCAN-D4": 23.3, "LC-ωPBE-D3(BJ)": 35.3, "ωB97M-V in C-PCM": 29.1}, "energy_without_thermal_terms_by_ωB97M-V_kJ_per_mol": -32.5, "centre": "Si2", "centre's_charge": 1.94, "centre's_neighbours": [{"atoms": "Si2–N6", "group": "NH(Si), which leaves", "length_ang": 1.694, "bond_order": 0.82, "charge": -1.21, "hydrogen_bonds_accepted": 1}, {"atoms": "Si2–F1", "group": "F", "length_ang": 1.616, "bond_order": 0.62, "charge": -0.58, "hydrogen_bonds_accepted": 0, "angle_from_the_leaving_atom": 106}, {"atoms": "Si2–F3", "group": "F", "length_ang": 1.616, "bond_order": 0.62, "charge": -0.58, "hydrogen_bonds_accepted": 0, "angle_from_the_leaving_atom": 114}, {"atoms": "Si2–N4", "group": "NH(Si)", "length_ang": 1.677, "bond_order": 0.86, "charge": -1.22, "hydrogen_bonds_accepted": 0, "angle_from_the_leaving_atom": 113}]}, {"point": "saddle 1", "what": "Between the two ends of its descents, Si2–O8 forms.", "unstable_mode_per_cm": "58i", "that_mode_mostly_changes": ["Si2–O8"], "free_energy_at_25_C_kJ_per_mol": {"ωB97M-V": 40.4, "PBE0-D3(BJ)": 41.3, "r²SCAN-D4": 34.0, "LC-ωPBE-D3(BJ)": 46.7, "ωB97M-V in C-PCM": 38.2}, "energy_without_thermal_terms_by_ωB97M-V_kJ_per_mol": -25.8, "centre": "Si2", "centre's_charge": 1.93, "centre's_neighbours": [{"atoms": "Si2–N6", "group": "NH(Si), which leaves", "length_ang": 1.688, "bond_order": 0.82, "charge": -1.2, "hydrogen_bonds_accepted": 0}, {"atoms": "Si2–F1", "group": "F", "length_ang": 1.609, "bond_order": 0.63, "charge": -0.57, "hydrogen_bonds_accepted": 0, "angle_from_the_leaving_atom": 116}, {"atoms": "Si2–F3", "group": "F", "length_ang": 1.632, "bond_order": 0.59, "charge": -0.59, "hydrogen_bonds_accepted": 0, "angle_from_the_leaving_atom": 102}, {"atoms": "Si2–N4", "group": "NH(Si)", "length_ang": 1.7, "bond_order": 0.8, "charge": -1.2, "hydrogen_bonds_accepted": 1, "angle_from_the_leaving_atom": 119}, {"atoms": "Si2–O8", "group": "O(O)", "length_ang": 2.832, "bond_order": 0.08, "charge": -0.57, "hydrogen_bonds_accepted": 2, "angle_from_the_leaving_atom": 74}]}, {"point": "intermediate 1", "what": "an adduct", "molecules": "Si₃H₉N₂O₂F₂⁻ + 3 H₂O", "free_energy_at_25_C_kJ_per_mol": {"ωB97M-V": -17.3, "PBE0-D3(BJ)": -10.4, "r²SCAN-D4": -21.0, "LC-ωPBE-D3(BJ)": -9.5, "ωB97M-V in C-PCM": -24.3}, "energy_without_thermal_terms_by_ωB97M-V_kJ_per_mol": -106.7, "centre": "Si2", "centre's_charge": 1.85, "centre's_neighbours": [{"atoms": "Si2–N6", "group": "NH(Si), which leaves", "length_ang": 1.732, "bond_order": 0.75, "charge": -1.19, "hydrogen_bonds_accepted": 0}, {"atoms": "Si2–F1", "group": "F", "length_ang": 1.743, "bond_order": 0.43, "charge": -0.63, "hydrogen_bonds_accepted": 0, "angle_from_the_leaving_atom": 90}, {"atoms": "Si2–F3", "group": "F", "length_ang": 1.698, "bond_order": 0.51, "charge": -0.65, "hydrogen_bonds_accepted": 0, "angle_from_the_leaving_atom": 93}, {"atoms": "Si2–N4", "group": "NH(Si)", "length_ang": 1.756, "bond_order": 0.71, "charge": -1.17, "hydrogen_bonds_accepted": 1, "angle_from_the_leaving_atom": 124}, {"atoms": "Si2–O8", "group": "O(O)", "length_ang": 1.741, "bond_order": 0.6, "charge": -0.53, "hydrogen_bonds_accepted": 1, "angle_from_the_leaving_atom": 118}]}, {"point": "saddle 2", "what": "Between the two ends of its descents, H17 moves from O9 to N6.", "unstable_mode_per_cm": "963i", "that_mode_mostly_changes": ["N6–H17", "O9–H17"], "free_energy_at_25_C_kJ_per_mol": {"ωB97M-V": 15.5, "PBE0-D3(BJ)": 11.8, "r²SCAN-D4": 0.5, "LC-ωPBE-D3(BJ)": 16.1, "ωB97M-V in C-PCM": 13.3}, "energy_without_thermal_terms_by_ωB97M-V_kJ_per_mol": -54.7, "note": "By ωB97M-V, with the thermal terms, it lies under a neighbouring minimum, and so is no barrier from that side.", "centre": "Si2", "centre's_charge": 1.86, "centre's_neighbours": [{"atoms": "Si2–N6", "group": "NH(Si), which leaves", "length_ang": 1.882, "bond_order": 0.53, "charge": -1.08, "hydrogen_bonds_accepted": 1}, {"atoms": "Si2–F1", "group": "F", "length_ang": 1.657, "bond_order": 0.56, "charge": -0.6, "hydrogen_bonds_accepted": 0, "angle_from_the_leaving_atom": 90}, {"atoms": "Si2–F3", "group": "F", "length_ang": 1.712, "bond_order": 0.48, "charge": -0.63, "hydrogen_bonds_accepted": 0, "angle_from_the_leaving_atom": 174}, {"atoms": "Si2–N4", "group": "NH(Si)", "length_ang": 1.724, "bond_order": 0.77, "charge": -1.18, "hydrogen_bonds_accepted": 0, "angle_from_the_leaving_atom": 95}, {"atoms": "Si2–O8", "group": "O(O)", "length_ang": 1.724, "bond_order": 0.65, "charge": -0.58, "hydrogen_bonds_accepted": 0, "angle_from_the_leaving_atom": 90}], "other_changing_bonds": [{"atoms": "N6–H17", "length_ang": 1.281, "bond_order": 0.42}, {"atoms": "O9–H17", "length_ang": 1.214, "bond_order": 0.42}]}, {"point": "intermediate 2", "what": "an adduct", "molecules": "Si₃H₉N₂O₂F₂⁻ + 3 H₂O", "free_energy_at_25_C_kJ_per_mol": {"ωB97M-V": 17.8, "PBE0-D3(BJ)": 17.8, "r²SCAN-D4": 7.5, "LC-ωPBE-D3(BJ)": 20.6, "ωB97M-V in C-PCM": 16.9}, "energy_without_thermal_terms_by_ωB97M-V_kJ_per_mol": -62.8, "centre": "Si2", "centre's_charge": 1.87, "centre's_neighbours": [{"atoms": "Si2–N6", "group": "NH₂(Si), which leaves", "length_ang": 1.951, "bond_order": 0.46, "charge": -0.98, "hydrogen_bonds_accepted": 0}, {"atoms": "Si2–F1", "group": "F", "length_ang": 1.702, "bond_order": 0.49, "charge": -0.63, "hydrogen_bonds_accepted": 0, "angle_from_the_leaving_atom": 177}, {"atoms": "Si2–F3", "group": "F", "length_ang": 1.655, "bond_order": 0.56, "charge": -0.6, "hydrogen_bonds_accepted": 0, "angle_from_the_leaving_atom": 88}, {"atoms": "Si2–N4", "group": "NH(Si)", "length_ang": 1.722, "bond_order": 0.77, "charge": -1.19, "hydrogen_bonds_accepted": 0, "angle_from_the_leaving_atom": 92}, {"atoms": "Si2–O8", "group": "O(O)", "length_ang": 1.692, "bond_order": 0.71, "charge": -0.6, "hydrogen_bonds_accepted": 0, "angle_from_the_leaving_atom": 91}]}, {"point": "saddle 3", "what": "Between the two ends of its descents, Si2–N6 breaks.", "unstable_mode_per_cm": "150i", "that_mode_mostly_changes": ["Si2–N6"], "free_energy_at_25_C_kJ_per_mol": {"ωB97M-V": 29.1, "PBE0-D3(BJ)": 37.1, "r²SCAN-D4": 23.2, "LC-ωPBE-D3(BJ)": 41.6, "ωB97M-V in C-PCM": 26.9}, "energy_without_thermal_terms_by_ωB97M-V_kJ_per_mol": -39.0, "centre": "Si2", "centre's_charge": 1.93, "centre's_neighbours": [{"atoms": "Si2–N6", "group": "NH₂(Si), which leaves", "length_ang": 2.476, "bond_order": 0.19, "charge": -0.99, "hydrogen_bonds_accepted": 0}, {"atoms": "Si2–F1", "group": "F", "length_ang": 1.615, "bond_order": 0.62, "charge": -0.58, "hydrogen_bonds_accepted": 0, "angle_from_the_leaving_atom": 78}, {"atoms": "Si2–F3", "group": "F", "length_ang": 1.651, "bond_order": 0.56, "charge": -0.6, "hydrogen_bonds_accepted": 0, "angle_from_the_leaving_atom": 174}, {"atoms": "Si2–N4", "group": "NH(Si)", "length_ang": 1.695, "bond_order": 0.82, "charge": -1.19, "hydrogen_bonds_accepted": 0, "angle_from_the_leaving_atom": 85}, {"atoms": "Si2–O8", "group": "O(O)", "length_ang": 1.65, "bond_order": 0.71, "charge": -0.62, "hydrogen_bonds_accepted": 0, "angle_from_the_leaving_atom": 82}]}, {"point": "the products' complex", "molecules": "Si₂H₆NO₃F₂⁻ + SiH₅N + 2 H₂O", "free_energy_at_25_C_kJ_per_mol": {"ωB97M-V": -43.0, "PBE0-D3(BJ)": -35.0, "r²SCAN-D4": -47.4, "LC-ωPBE-D3(BJ)": -33.1, "ωB97M-V in C-PCM": -49.8}, "energy_without_thermal_terms_by_ωB97M-V_kJ_per_mol": -129.5, "centre": "Si2", "centre's_charge": 1.9, "centre's_neighbours": [{"atoms": "Si2–N6", "group": "NH₂(Si), which leaves", "length_ang": 4.38, "bond_order": 0, "charge": -1.02, "hydrogen_bonds_accepted": 1}, {"atoms": "Si2–F1", "group": "F", "length_ang": 1.708, "bond_order": 0.47, "charge": -0.62, "hydrogen_bonds_accepted": 1}, {"atoms": "Si2–F3", "group": "F", "length_ang": 1.72, "bond_order": 0.48, "charge": -0.66, "hydrogen_bonds_accepted": 0}, {"atoms": "Si2–N4", "group": "NH(Si)", "length_ang": 1.731, "bond_order": 0.75, "charge": -1.19, "hydrogen_bonds_accepted": 0}, {"atoms": "Si2–O9", "group": "O(O)", "length_ang": 1.725, "bond_order": 0.63, "charge": -0.57, "hydrogen_bonds_accepted": 0}, {"atoms": "Si2–O10", "group": "OH", "length_ang": 1.692, "bond_order": 0.66, "charge": -0.89, "hydrogen_bonds_accepted": 1}]}], "barrier": {"at_25_C_kJ_per_mol": {"ωB97M-V": 46.4, "PBE0-D3(BJ)": 47.5, "r²SCAN-D4": 44.2, "LC-ωPBE-D3(BJ)": 51.0, "ωB97M-V in C-PCM": 51.2}, "range_over_the_methods_kJ_per_mol": 7.0, "that_range_as_percent_of_ωB97M-V's_barrier": 15, "by_ωB97M-V_it_runs": "from intermediate 1 to saddle 3", "its_parts_by_ωB97M-V_kJ_per_mol": {"energy_in_a_vacuum": 104.3, "the_continuum": -36.6, "zero_point_energy": -11.9, "thermal_enthalpy": 4.7, "minus_T_times_entropy": -14.1}, "the_same_rise_by_the_structures'_B3LYP-D4_kJ_per_mol": 44.3}, "rates": [{"celsius": 25, "barrier_by_ωB97M-V_kJ_per_mol": 46.4, "log10_of_the_rate_per_second_with_1_mol_per_L_of_etchant": {"ωB97M-V": 4.7, "PBE0-D3(BJ)": 4.5, "r²SCAN-D4": 5.0, "LC-ωPBE-D3(BJ)": 3.9, "ωB97M-V in C-PCM": 3.8}}, {"celsius": 80, "barrier_by_ωB97M-V_kJ_per_mol": 51.5, "log10_of_the_rate_per_second_with_1_mol_per_L_of_etchant": {"ωB97M-V": 5.2, "PBE0-D3(BJ)": 5.1, "r²SCAN-D4": 6.2, "LC-ωPBE-D3(BJ)": 4.3, "ωB97M-V in C-PCM": 5.5}}], "ways_into_side_wells": [{"from": "the reactants' complex", "to": "an adduct", "point": "saddle 4", "what": "Between the two ends of its descents, Si2–O11 forms.", "unstable_mode_per_cm": "64i", "that_mode_mostly_changes": ["Si2–O11"], "free_energy_at_25_C_kJ_per_mol": {"ωB97M-V": 54.0, "PBE0-D3(BJ)": 58.5, "r²SCAN-D4": 48.6, "LC-ωPBE-D3(BJ)": 64.5, "ωB97M-V in C-PCM": 51.7}, "energy_without_thermal_terms_by_ωB97M-V_kJ_per_mol": -20.6, "centre": "Si2", "centre's_charge": 1.94, "centre's_neighbours": [{"atoms": "Si2–N6", "group": "NH(Si), which leaves", "length_ang": 1.699, "bond_order": 0.8, "charge": -1.2, "hydrogen_bonds_accepted": 1}, {"atoms": "Si2–F1", "group": "F", "length_ang": 1.608, "bond_order": 0.63, "charge": -0.58, "hydrogen_bonds_accepted": 0, "angle_from_the_leaving_atom": 112}, {"atoms": "Si2–F3", "group": "F", "length_ang": 1.624, "bond_order": 0.6, "charge": -0.59, "hydrogen_bonds_accepted": 0, "angle_from_the_leaving_atom": 102}, {"atoms": "Si2–N4", "group": "NH(Si)", "length_ang": 1.69, "bond_order": 0.82, "charge": -1.2, "hydrogen_bonds_accepted": 0, "angle_from_the_leaving_atom": 122}, {"atoms": "Si2–O11", "group": "OH₂", "length_ang": 2.982, "bond_order": 0.05, "charge": -0.8, "hydrogen_bonds_accepted": 0, "angle_from_the_leaving_atom": 80}], "other_imaginary_modes_counted_as_real_per_cm": ["48i"]}, {"from": "an adduct", "to": "an adduct", "point": "saddle 5", "what": "Between the two ends of its descents, H22 moves from O12 to O9 and H24 moves from O11 to O12.", "unstable_mode_per_cm": "836i", "that_mode_mostly_changes": ["O9–H22", "O12–H22"], "free_energy_at_25_C_kJ_per_mol": {"ωB97M-V": 30.7, "PBE0-D3(BJ)": 28.1, "r²SCAN-D4": 15.3, "LC-ωPBE-D3(BJ)": 31.9, "ωB97M-V in C-PCM": 27.1}, "energy_without_thermal_terms_by_ωB97M-V_kJ_per_mol": -41.0, "centre": "Si2", "centre's_charge": 1.87, "centre's_neighbours": [{"atoms": "Si2–N6", "group": "NH(Si), which leaves", "length_ang": 1.729, "bond_order": 0.76, "charge": -1.19, "hydrogen_bonds_accepted": 0}, {"atoms": "Si2–F1", "group": "F", "length_ang": 1.654, "bond_order": 0.57, "charge": -0.61, "hydrogen_bonds_accepted": 0, "angle_from_the_leaving_atom": 117}, {"atoms": "Si2–F3", "group": "F", "length_ang": 1.72, "bond_order": 0.48, "charge": -0.64, "hydrogen_bonds_accepted": 0, "angle_from_the_leaving_atom": 90}, {"atoms": "Si2–N4", "group": "NH(Si)", "length_ang": 1.728, "bond_order": 0.76, "charge": -1.19, "hydrogen_bonds_accepted": 0, "angle_from_the_leaving_atom": 126}, {"atoms": "Si2–O11", "group": "OH₂", "length_ang": 1.859, "bond_order": 0.43, "charge": -0.76, "hydrogen_bonds_accepted": 0, "angle_from_the_leaving_atom": 92}], "other_changing_bonds": [{"atoms": "O9–H22", "length_ang": 1.242, "bond_order": 0.4}, {"atoms": "O11–H24", "length_ang": 1.107, "bond_order": 0.53}, {"atoms": "O12–H22", "length_ang": 1.184, "bond_order": 0.46}, {"atoms": "O12–H24", "length_ang": 1.347, "bond_order": 0.32}]}], "net_reaction": {"about": "That bond's reaction with the neutral reagent, between separate molecules in the continuum with no explicit water, each at 1 mol/L but for water, which is pure. Against eight measured equilibria, ωB97M-V's net reactions are 28 kJ/mol (109%) too favourable for the four in which HF replaces a borate's OH, and 6 (47%) off on average for the rest.", "smiles": "F[Si](F)(N[SiH3])N[SiH3] + OO >> N[SiH3] + OO[Si](F)(F)N[SiH3]", "free_energy_at_25_C_kJ_per_mol": {"ωB97M-V": -0.6, "PBE0-D3(BJ)": 3.6, "r²SCAN-D4": -7.5, "LC-ωPBE-D3(BJ)": 8.5, "CCSD(T)": -2.1, "ωB97M-V in C-PCM": -6.5}, "energy_without_thermal_terms_by_ωB97M-V_kJ_per_mol": 5.6}, "other_saddles_or_held_points": {"about": "These are the structures' own B3LYP-D4 energies, with no thermal terms, above the reactants' complex. None is on the paths above.", "list": [{"between": ["the products' complex", "an adduct"], "is_a_saddle": true, "energy_kJ_per_mol": -18.9, "changing_bonds_ang": ["Si–N 2.66"]}, {"between": ["the products' complex", "an adduct"], "is_a_saddle": true, "energy_kJ_per_mol": -0.9, "changing_bonds_ang": ["Si–N 2.54"]}, {"between": ["intermediate 2", "an adduct"], "is_a_saddle": true, "energy_kJ_per_mol": 7.6, "changing_bonds_ang": ["Si–O 2.25"]}, {"between": ["the reactants' complex", "an adduct"], "is_a_saddle": true, "energy_kJ_per_mol": 9.6, "changing_bonds_ang": ["Si–O 2.79"]}, {"between": ["an adduct", "an adduct"], "is_a_saddle": true, "energy_kJ_per_mol": 12.3, "changing_bonds_ang": ["Si–O 2.86"]}, {"between": ["an adduct", "an adduct"], "is_a_saddle": true, "energy_kJ_per_mol": 12.3, "changing_bonds_ang": ["Si–O 2.78"]}, {"between": ["an adduct", "an adduct"], "is_a_saddle": true, "energy_kJ_per_mol": 15.0, "changing_bonds_ang": ["O–H 1.02", "O–H 1.03", "O–H 1.57", "O–H 1.20", "O–H 1.23", "O–H 1.59"]}, {"between": ["an adduct", "an adduct"], "is_a_saddle": true, "energy_kJ_per_mol": 16.9, "changing_bonds_ang": ["Si–O 2.63", "N–H 1.08"]}, {"between": ["intermediate 1", "an adduct"], "is_a_saddle": true, "energy_kJ_per_mol": 25.6, "changing_bonds_ang": ["O–H 1.04", "O–H 1.07", "O–H 1.50", "O–H 1.18", "O–H 1.25", "O–H 1.50", "O–H 1.04", "O–H 1.42"]}]}, "starts_in_the_search": 8718, "series": ["SiF–NHSiH₃, with F or NHSiH₃ on the centre, in which what changes is the number of NHSiH₃ groups on the centre", "Si(NHSiH₃)F₂–NHSiH₃ with each etchant"], "structures_ang": {"the separate cluster": ["F 1.047 -1.564 2.110", "Si 0.684 -1.222 0.575", "F 1.247 -2.531 -0.185", "N -0.971 -1.162 0.260", "Si -2.126 0.134 0.426", "N 1.510 0.198 0.194", "Si 1.306 1.330 -1.116", "H -1.381 -2.060 -0.014", "H -3.137 -0.185 1.464", "H -2.832 0.370 -0.856", "H -1.376 1.348 0.819", "H 2.313 0.393 0.799", "H 1.155 2.708 -0.588", "H 0.088 0.936 -1.858", "H 2.475 1.307 -2.031"], "the reactants' complex": ["F -0.716 1.095 2.607", "Si -0.820 -0.056 1.478", "F -1.684 -1.180 2.257", "N 0.651 -0.737 1.051", "Si 1.555 -2.077 1.677", "N -1.636 0.641 0.168", "Si -2.790 1.949 0.112", "O 1.755 0.734 -1.126", "O 0.743 1.739 -1.461", "O 3.040 1.825 0.899", "O -1.673 -1.225 -2.072", "O 1.006 -1.321 -2.492", "H 1.102 -0.240 0.248", "H 2.972 -1.684 1.880", "H 0.962 -2.491 2.971", "H 1.536 -3.238 0.750", "H -1.711 -0.011 -0.638", "H -2.322 3.042 0.993", "H -4.149 1.536 0.550", "H -2.872 2.422 -1.290", "H -0.036 1.455 -0.941", "H 2.557 1.409 0.119", "H 2.563 1.498 1.676", "H -1.936 -2.103 -1.758", "H -0.699 -1.301 -2.256", "H 1.260 -1.183 -3.416", "H 1.341 -0.498 -1.987"], "saddle 1": ["F -0.176 -2.135 0.008", "Si -0.657 -0.781 0.734", "F -1.783 -1.365 1.761", "N -1.438 0.209 -0.407", "Si -2.550 1.510 -0.084", "N 0.443 -0.075 1.802", "Si 0.435 0.059 3.533", "O 1.558 0.016 -0.841", "O 1.104 1.323 -1.316", "O -1.531 -0.990 -3.097", "O 3.842 0.465 0.356", "O 1.121 -1.479 -2.863", "H -1.537 -0.221 -1.345", "H -2.329 2.614 -1.050", "H -3.968 1.078 -0.191", "H -2.291 1.989 1.294", "H 1.249 0.322 1.315", "H 0.474 -1.269 4.198", "H -0.776 0.766 4.021", "H 1.642 0.830 3.915", "H 0.147 1.258 -1.111", "H -0.561 -1.206 -3.076", "H -1.979 -1.849 -3.084", "H 2.956 0.302 -0.106", "H 3.610 0.645 1.279", "H 1.657 -1.137 -3.593", "H 1.337 -0.878 -2.052"], "intermediate 1": ["F 0.031 -0.776 1.383", "Si 0.822 -0.446 -0.135", "F 1.557 -0.019 -1.605", "N -0.661 -0.912 -0.954", "Si -1.899 -1.903 -0.253", "N 2.081 -1.563 0.278", "Si 2.239 -2.471 1.733", "O 0.916 1.168 0.510", "O 1.717 2.160 -0.164", "O -1.346 2.393 1.414", "O 0.048 2.966 -2.132", "O -2.111 1.620 -1.157", "H -0.796 2.531 -1.840", "H -1.392 -3.133 0.410", "H -2.726 -1.161 0.731", "H -2.794 -2.330 -1.363", "H 2.824 -1.678 -0.407", "H 3.495 -3.263 1.623", "H 1.127 -3.430 1.966", "H 2.351 -1.630 2.955", "H -0.569 -0.999 -1.966", "H -0.500 1.934 1.185", "H -1.731 1.866 2.131", "H 1.120 2.472 -0.901", "H -0.128 3.918 -2.080", "H -1.651 0.747 -1.131", "H -2.025 1.939 -0.230"], "saddle 2": ["F 1.515 -1.198 1.599", "Si 0.068 -0.754 0.923", "F -0.728 -1.930 1.880", "N -0.867 0.491 1.664", "Si -2.110 0.301 2.850", "N 0.966 0.401 -0.261", "Si 2.665 0.793 -0.104", "O -0.421 -1.735 -0.407", "O 0.072 -1.305 -1.711", "O -1.048 2.531 -1.209", "O -1.986 0.266 -2.489", "O 2.252 -2.925 -1.986", "H -0.694 1.449 1.366", "H -2.634 1.661 3.146", "H -1.625 -0.284 4.127", "H -3.248 -0.531 2.381", "H 0.678 -0.361 -1.249", "H 3.480 -0.411 -0.385", "H 2.991 1.840 -1.106", "H 3.008 1.318 1.241", "H -1.265 -0.378 -2.252", "H 0.404 1.237 -0.477", "H -1.450 1.742 -1.647", "H -2.790 -0.097 -2.089", "H 2.921 -2.466 -1.456", "H -1.605 2.692 -0.433", "H 1.449 -2.348 -1.916"], "intermediate 2": ["F -0.584 -2.755 -0.537", "Si -0.094 -1.238 0.057", "F 0.483 -1.957 1.432", "N 0.972 -1.025 -1.278", "Si 1.194 -2.113 -2.606", "N 0.408 0.480 0.834", "Si 1.541 0.558 2.208", "O -1.734 -0.824 0.108", "O -2.154 0.457 0.677", "O 0.803 2.308 -1.446", "O -1.911 2.016 -1.409", "O -2.478 -0.211 3.221", "H 1.489 -0.152 -1.353", "H 2.192 -1.483 -3.511", "H 1.723 -3.438 -2.194", "H -0.046 -2.349 -3.391", "H -0.561 0.823 1.080", "H 0.861 0.038 3.411", "H 1.901 1.981 2.410", "H 2.756 -0.218 1.885", "H 0.700 1.134 0.084", "H 0.989 3.218 -1.173", "H -0.187 2.254 -1.498", "H -2.251 1.521 -2.169", "H -2.054 1.412 -0.607", "H -1.595 -0.487 3.507", "H -2.363 0.051 2.258"], "saddle 3": ["F 0.289 -1.844 -0.230", "Si -0.625 -0.524 -0.057", "F -1.735 -1.227 0.941", "N -1.693 -0.030 -1.277", "Si -3.424 -0.233 -1.318", "N 1.137 0.280 -1.600", "Si 1.429 -0.592 -3.092", "O 0.006 0.659 0.905", "O 0.796 0.043 1.995", "O 1.637 2.204 3.287", "O 3.098 -0.146 0.706", "O -1.084 -0.446 3.816", "H -1.306 0.463 -2.078", "H -3.815 -1.664 -1.313", "H -3.891 0.394 -2.578", "H -4.092 0.427 -0.169", "H 1.916 0.214 -0.929", "H 0.177 -0.578 -3.886", "H 1.803 -1.981 -2.747", "H 2.512 0.007 -3.916", "H 2.258 -0.073 1.253", "H 1.299 1.392 2.804", "H 0.900 2.477 3.853", "H 0.943 1.277 -1.729", "H 3.606 0.650 0.919", "H -1.777 -0.881 3.297", "H -0.366 -0.266 3.142"], "the products' complex": ["F -0.154 0.105 0.794", "Si 1.448 -0.329 1.197", "F 3.037 -0.829 1.623", "N 1.799 1.323 1.573", "Si 0.746 2.675 1.386", "N -1.825 0.463 -1.605", "Si -1.037 1.540 -2.715", "O -0.442 -1.567 2.752", "O 0.954 -1.468 2.395", "O 1.640 -0.944 -0.367", "O -0.544 -2.077 -1.581", "O -1.488 -3.066 0.768", "H 2.740 1.525 1.904", "H -0.463 2.616 2.250", "H 1.514 3.889 1.775", "H 0.274 2.872 -0.010", "H -2.845 0.441 -1.627", "H 0.424 1.316 -2.608", "H -1.302 2.988 -2.487", "H -1.504 1.206 -4.083", "H -1.089 -1.260 -1.709", "H -0.821 -2.124 2.017", "H 2.505 -1.351 -0.518", "H -1.504 0.511 -0.634", "H 0.295 -1.718 -1.201", "H -1.197 -3.989 0.827", "H -1.160 -2.747 -0.116"], "saddle 4": ["F -0.446 2.027 -0.552", "Si 0.203 1.468 0.808", "F 1.235 2.649 1.230", "N -0.980 1.408 2.013", "Si -2.700 1.143 2.007", "N 1.257 0.165 0.533", "Si 2.940 0.042 0.990", "O 1.787 -0.223 -2.452", "O 0.886 -1.345 -2.741", "O -1.364 -0.102 -2.939", "O -1.728 -0.557 -0.225", "O 0.321 -2.471 -0.480", "H -0.596 1.536 2.953", "H -3.096 -0.263 2.257", "H -3.245 1.950 3.132", "H -3.300 1.626 0.745", "H 0.822 -0.756 0.376", "H 3.150 0.269 2.443", "H 3.755 1.035 0.249", "H 3.379 -1.329 0.643", "H -1.677 -0.342 -1.186", "H 0.868 -3.252 -0.319", "H -1.953 -0.628 -3.498", "H -1.191 -1.368 -0.150", "H 1.546 0.029 -1.536", "H -0.478 -0.620 -2.915", "H 0.605 -2.091 -1.386"], "saddle 5": ["F 0.217 2.491 -0.459", "Si 0.232 1.313 0.701", "F 1.316 2.254 1.649", "N -0.995 1.386 1.916", "Si -2.672 0.990 1.827", "N 1.432 0.079 0.533", "Si 3.012 0.065 1.223", "O 1.446 -2.279 -2.174", "O 0.031 -2.260 -2.515", "O -0.509 0.319 -3.020", "O -0.962 0.383 -0.378", "O -1.096 -2.060 -0.380", "H -0.703 1.822 2.789", "H -2.936 -0.457 1.623", "H -3.270 1.373 3.135", "H -3.405 1.728 0.765", "H 1.193 -0.743 -0.018", "H 3.013 0.114 2.709", "H 3.884 1.170 0.745", "H 3.651 -1.217 0.816", "H -0.842 0.521 -1.358", "H -0.528 -2.213 -1.407", "H -0.336 -0.664 -2.953", "H -1.030 -0.718 -0.289", "H 1.700 -1.339 -2.202", "H -1.282 0.407 -3.596", "H -0.563 -2.463 0.320"]}, "run_times": ["search by a learned potential (OrbMol-v2) plus a model of solvation (27 atoms): 823 s on 32 vCPUs (AMD EPYC).", "convergence of saddles, with the descents to their ends, by B3LYP-D4 in C-PCM water, in PySCF, 13 runs (27 atoms): 456 to 1,592 s each on 8 vCPUs (AMD EPYC, Intel Xeon).", "relaxation of the lowest candidates by B3LYP-D4 in C-PCM water, in PySCF, 4 runs (27 atoms): 449 to 818 s each on 8 vCPUs (AMD EPYC, Intel Xeon).", "vibrations by B3LYP-D4 in C-PCM water, in PySCF, 9 runs (27 atoms): 396 to 1,458 s each on 32 vCPUs (AMD EPYC, Intel Xeon).", "def2-TZVPD single points in PySCF, in four functionals in SMD water, and in ωB97M-V also in C-PCM and a vacuum, 19 runs (4 to 27 atoms): 22 to 1,691 s each on 4 vCPUs (AMD EPYC, Intel Xeon).", "search by a learned potential (OrbMol-v2) plus a model of solvation, 4 runs (12 to 15 atoms): 97 to 329 s each on 16 vCPUs (AMD EPYC, Intel Xeon).", "relaxation of the lowest candidates by B3LYP-D4 in C-PCM water, in PySCF, 6 runs (4 to 15 atoms): 19 to 218 s each on 4 vCPUs (AMD EPYC).", "vibrations by B3LYP-D4 in C-PCM water, in PySCF (15 atoms): 170 s on 16 vCPUs (AMD EPYC).", "vibrations by B3LYP-D4 in C-PCM water, in PySCF, 5 runs (4 to 12 atoms): 13 to 291 s each on 4 vCPUs (AMD EPYC).", "search by a learned potential (OrbMol-v2) plus a model of solvation, with no result as it stopped with an error: 42 s on 16 vCPUs (Intel Xeon).", "search by a learned potential (OrbMol-v2) plus a model of solvation, 2 runs (4 to 7 atoms): 22 to 60 s each on 4 vCPUs (AMD EPYC)."]}